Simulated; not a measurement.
{"formula": "HfCu2Au2", "space_group": "R-3m", "property": "optical response and colour of a metal", "method": {"name": "r²SCAN", "program": "dft", "known_error": "In our tests on 21 metals, its reflectance near 633 nm missed the measured one by 4 percentage points in the median, but by 19 to 28 in copper, TiN and AuAl₂, and in an earlier test by 38 in VN."}, "notes": ["The spectrum is that of independent particles, without local fields or spin–orbit coupling. The free electrons' damping isn't calculated, but taken as 0.1 eV. The transitions between bands are smeared by 0.1 eV, and their lifetimes, which would smooth peaks and dips, are left out.", "A reflectance is a flat surface's at normal incidence, and the colour is that of its mirror reflection in daylight. They and ε are means over polarisations. The film is free-standing and has that mean ε, and the sunlight is AM1.5G. The sphere is far smaller than the wavelength, and a value for a range is a mean over photon energy.", "r²SCAN puts the filled d bands of Cu and Au too high, so any transitions from them begin too low, in a true metal by some tenths of an eV.", "The lowest plasmon is taken as the first energy at which ε₁ rises through zero with an ε₂ under 2, or under 5 if that zero is sharp. The strongest peak of energy loss can lie far higher. Over 8 eV ε₁ often grazes zero, so the plasmon can be many eV wide, and another zero could have counted. Its energy hasn't been tested against measurement."], "values": {"unscreened_plasma_energy_of_free_electrons_eV": 5.79, "least_unscreened_plasma_energy_over_polarisations_eV": 4.97, "polarisation_of_plasmon_and_onset": "across c", "lowest_plasmon_eV": 11.94, "interband_onset_eV": null, "reflectance_percent": {"450 nm": 47, "550 nm": 45, "633 nm": 47, "650 nm": 47}, "permittivity_at_633_nm": {"ε1": 1.1, "ε2": 15}, "interband_ε2": {"0.5 eV": 27, "0.75 eV": 26, "1 eV": 22, "1.25 eV": 18, "1.5 eV": 13, "2 eV": 15, "3 eV": 13, "5 eV": 11}, "colour_CIELAB": {"L*": 73, "a*": 3, "b*": -1, "C*": 3}, "sunlight_absorbed_by_an_opaque_piece_percent": 43, "daylight_through_a_10_nm_film_percent": 31, "width_of_hyperbolic_range_eV": 0.0, "absorption_of_a_small_sphere_in_water_um2_per_um3": {"400 to 700 nm": 17, "700 to 1350 nm": 7.8}, "mean_interband_ε2_from_800_to_2500_nm": 21}, "structure": {"cell": {"a": 4.463, "c": 13.456}, "sites": [["Hf", "3a", 0, 0, 0], ["Cu", "6c", 0, 0, 0.4111], ["Au", "6c", 0, 0, 0.2159]], "relaxed_in": "r²SCAN", "starting_structure": "a calculated one from the Alexandria database"}, "ground_state": {"method": "r²SCAN", "program": "dft", "energy_above_hull_meV_per_atom": 81, "magnetic_order": "none"}, "notes_on_the_results": {"notes": ["The free electrons' plasma energy is 5.79 eV (6.2 across c and 5.0 along c). The plasmon is given for light polarised across c, where the crystal conducts best. That polarisation's ε₁ first rises through zero at 1.78 eV, but with an ε₂ of 11 that is too damped to count as a plasmon. The lowest zero that is sharp, or has little loss, is the plasmon at 11.94 eV.", "Up to 8 eV, the mean ε₂ of the transitions between bands has local peaks of 14 at 4.6 eV and 6.5 at 7.0 eV. For light polarised across c, the ε₂ of the transitions between bands is already over 1 at 0.3 eV, the lowest energy that is looked at, so no onset is given. A clear window, in which it stays under 1 just above the plasmon, is looked for only where the plasmon lies under 5 eV.", "At 633 nm, by axis, ε is 2.0 + 13i across c and −0.79 + 19i along c. Depending on the polarisation, it reflects 44% across c and 54% along c, a contrast of 10 points.", "Between 0.5 and 5 eV, a small sphere of it in water absorbs with its most prominent peak at 3.60 eV, where its cross-section for each volume is 30 μm² per μm³ and ε is 0.92 + 11i for the polarisation that absorbs most. By 5 eV that cross-section has risen further, to 49. The sphere's plasmon needs ε₁ near −3.5 and a small ε₂.", "From 4.18 eV to 4.60 eV, ε₁ is negative for one polarisation and positive for another, and that is the widest of several such stretches. But to count as hyperbolic it has to be larger in size than ε₂ in both, and no such range is 0.05 eV wide. Within that stretch it comes nearest at 4.32 eV, where ε is 4.7 + 13i across c and −5.0 + 14i along c.", "The remaining notes are on the crystal's structure and ground state.", "The crystal's relaxation began in space group C2/m with 5 atoms in the primitive cell, and ended within 0.03 Å of the higher symmetry of space group R-3m."]}, "run_times": {"this_property": ["r²SCAN single point with independent-particle optics (5 atoms, 800 k-points, 82 bands, k·p interpolation between the k-points): 2.1 min on 4 vCPUs (Intel Xeon)."]}}